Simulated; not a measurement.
{"step": "Ta(NH2)Cp(CO)* → TaCp(NH)(CO)* + H*", "abbreviations": {"Cp": "cyclopentadienyl, C5H5"}, "face": "ε-TaN(10-11)", "about": "Part of a network of reactions for the thermal atomic layer deposition of TaN on itself. The slab was cut from the crystal at rev-vdW-DF2's lattice (a = 5.210, c = 2.913 Å), and is 9.2 Å thick, with its lowest 58% of atoms held and N outermost. In rev-vdW-DF2 it had the lowest surface energy of 12 endings with the film's own formula, of 4 low-index faces that aren't polar, each in its smallest cell. In rev-vdW-DF2's tests of this slab with Cl, CO and an adatom, a finer k-mesh than the energies' moved an energy of adsorption by up to 0.02 eV (0.7%), a wider cell (where the site was the same) by 0.006 eV (0.3%), and more held layers by 0.03 eV (1.1%), where the percentages are of those energies' mean size. Vibrations are taken on a rigid slab, so by the reduced mass the stretch of a bond to one of its N, other than H's, can be a quarter or more too low. The film is taken to be this form of the crystal, though it may grow in another, or be amorphous.", "method": "Plane-wave PAW DFT in our DFT code. rev-vdW-DF2 made the structures and vibrations, from starts that learned potentials proposed, and r²SCAN+rVV10, optB88-vdW and RPBE are single points on those structures. optB88-vdW is close kin to rev-vdW-DF2, so their agreement shows little, and RPBE has no dispersion, so it binds large fragments too weakly. A star marks what is adsorbed. Each fragment is alone in its cell on a clean face, where a film that grows is crowded and rough. Energies are electronic, with no zero-point energy unless they say so. The slab is Ta48N48, with its lowest 56 atoms held, in a cell of 1.12 nm² by 27.5 Å, with a dipole correction. Its k-mesh is 2×2 shifted for structures and 3×3 shifted for energies, which are extrapolated from a Gaussian smearing of 0.2 eV. Each energy had a search for lower electronic states. rev-vdW-DF2's also tested for a magnet, and the other methods have spin only where it found one. Wavenumbers are with the slab held still, so by the reduced mass the stretch of a bond to one of its atoms is too low, by up to about half where that atom is much the lighter. Reactants and products are each at their lowest found, and apart, from runs that aren't among those timed here. Atoms count as bonded within 1.22 times the sum of their covalent radii plus 0.1 Å, and hollows of different stacking aren't told apart.", "search": "The learned potential PET-MAD began 18 scans and 40 guesses with the bonds half made, and refined the lowest, which it also tried at 24 other places. Another learned potential climbed from 32 copies of the lowest tops. DFT tried 4 of the lowest paths, and a lower one may exist. Moves between sites and conformers are taken to be faster than the step. One calculator jumped between all these structures, which is the likely cause of any warning on its trajectory's energy.", "known_errors": ["Against 15 barriers of small molecules on Ru, Rh, Ir and NiAl, derived from measurements (three are those of functionals that match molecular beams, one of them RPBE), the mean absolute error was 0.41 eV (46% of the mean size) in rev-vdW-DF2, 0.50 (55%) in r²SCAN+rVV10, 0.35 (39%) in optB88-vdW and 0.16 (18%) in RPBE. On average rev-vdW-DF2 put the 7 from the gas 0.56 eV (77%) too low, the 5 splittings on the surface 0.29 eV (31%) too low and the 3 recombinations 0.28 eV (22%) too high. In rev-vdW-DF2, 29 differences between them of over 0.2 eV (0.87 on average) were 58% off, and 86% had the right sign. So rev-vdW-DF2 missed our pass mark (0.2 eV and 25%, with differences under 50% off and 85% right in sign). RPBE met it. Trends between faces are barely tested. No measured case had a halogen, a precursor or a large ligand, or was on Mo or a silicide.", "In all 26 whole reactions that were checked against tabulated enthalpies (of metal halides, carbonyls and RuO₄), all four methods put the way from the gaseous precursor to the film too far uphill, by a mean 1.6 to 1.9 eV a molecule (47% to 57% of the mean size). Their spread doesn't show this error, and how it's shared among the steps is unknown.", "A random 162 steps were searched again on PET-MAD alone, about three times as hard and from another seed. In rev-vdW-DF2 its top was over 0.1 eV lower (about 14% of a typical barrier) in 24, and that much higher in 11. Only 10 of the lower ones were converged saddles that lead to the products, and those were at most 0.5 eV lower.", "As a test of the program alone, VASP made r²SCAN+rVV10 single points on the same structures for 1099 steps of smaller fragments without spin. Its barriers differed from our DFT code's by a mean 0.004 eV (0.6% of their mean size), and by at most 0.03."], "outcome": "The top is a saddle that was converged on DFT's forces, with a negative curvature along its mode. DFT relaxations from its two sides gave the structures before and after it. Those could stop at 0.05 eV/Å, so either may be a shelf and no true minimum.", "top_above_the_reactants_eV": {"rev-vdW-DF2": 1.06, "r²SCAN+rVV10": 1.15, "optB88-vdW": 1.09, "RPBE": 1.14, "range": "0.09 eV, 8% of their mean size (0.09 eV without RPBE)"}, "reaction_energy_eV": {"rev-vdW-DF2": -0.73, "r²SCAN+rVV10": -0.75, "optB88-vdW": -0.73, "RPBE": -0.59, "range": "0.16 eV, 23% of their mean size (0.02 eV without RPBE)", "signs": "agree"}, "rates": {"about": "By transition-state theory, at kT/h over the highest in free energy of the top and the two sides, with no tunnelling, diffusion or count of equivalent paths. Where two fragments meet, a constant is per site, and is to be multiplied by both coverages. The adsorbate's atoms vibrate harmonically on a rigid slab, with imaginary modes and those under 50 cm⁻¹ raised to that, which understates the entropy of what is loosely bound.", "°C": [200, 300, 400], "forward": {"rev-vdW-DF2_zero_point_change_to_the_top_eV": -0.21, "rev-vdW-DF2_prefactor_over_the_top_at_300_°C_per_s": "1.1e+13", "log10_rate_constant_per_s": {"rev-vdW-DF2": [3.9, 5.6, 6.7], "r²SCAN+rVV10": [2.9, 4.7, 6.0], "optB88-vdW": [3.6, 5.3, 6.5], "RPBE": [3.0, 4.8, 6.1], "range": [1.0, 0.9, 0.7], "range_without_RPBE": [1.0, 0.9, 0.7]}}, "backward": {"rev-vdW-DF2_zero_point_change_to_the_top_eV": -0.08, "rev-vdW-DF2_prefactor_over_the_top_at_300_°C_per_s": "1.2e+13", "log10_rate_constant_per_s": {"rev-vdW-DF2": [-5.2, -1.9, 0.4], "r²SCAN+rVV10": [-6.4, -2.9, -0.5], "optB88-vdW": [-5.5, -2.2, 0.2], "RPBE": [-4.5, -1.4, 0.8], "range": [1.9, 1.5, 1.3], "range_without_RPBE": [1.2, 1.0, 0.9]}}}, "in_rev-vdW-DF2": {"apart": {"Ta(NH2)Cp(CO)*": "Ta to 2 N and 4 Ta; C to 2 Ta; O to 1 Ta; N to 1 Ta", "TaCp(NH)(CO)*": "Ta to 2 N and 4 Ta; C to 2 Ta; O to 1 Ta; N to 2 Ta", "H*": "H to 2 Ta"}, "along_the_path": {"before": {"eV_against_the_top_on_the_structures_mesh": -1.04, "parting_N14–H15_Å": 1.02, "bonded": "Ta to 2 N and 4 Ta; C to 2 Ta; O to 1 Ta; N to 1 Ta"}, "top": {"eV_against_the_top_on_the_structures_mesh": 0.0, "parting_N14–H15_Å": 1.47, "bonded": "Ta to 2 N and 4 Ta; C to 2 Ta; O to 1 Ta; N to 1 Ta; H to 1 Ta"}, "after": {"eV_against_the_top_on_the_structures_mesh": -1.04, "parting_N14–H15_Å": 2.94, "bonded": "Ta to 2 N and 3 Ta; C to 2 Ta; O to 1 Ta; N to 1 Ta; H to 2 Ta"}}, "at_the_top": {"bonds_to_the_slab_Å": {"Ta1–N(s)": [2.13, 2.28], "Ta1–Ta(s)": [2.9, 3.22, 3.34, 3.52], "C12–Ta(s)": [2.21, 2.26], "O13–Ta(s)": [2.06], "N14–Ta(s)": [2.08], "H15–Ta(s)": [2.07]}, "own_bonds_Å": {"Ta1–C2": 2.43, "Ta1–C4": 2.43, "C2–C4": 1.43, "Ta1–C6": 2.45, "C4–C6": 1.41, "Ta1–C8": 2.44, "C6–C8": 1.43, "Ta1–C10": 2.44, "C2–C10": 1.42, "C8–C10": 1.42, "Ta1–C12": 2.1, "C12–O13": 1.34, "Ta1–N14": 2.09}, "bader_charge_e": -0.84, "bader_charges_e": {"Ta1": 1.98, "C2": -0.14, "C4": -0.12, "C6": -0.12, "C8": -0.15, "C10": -0.13, "C12": -0.33, "O13": -1.1, "N14": -1.27}, "work_function_eV": {"clean": 4.28, "with_it": 3.75}, "d_band_centre_of_the_bonded_atoms_when_clean_eV": 0.92, "largest_move_of_a_slab_atom_Å": 0.12, "wavenumbers_cm-1": "1394i 54 74 78 123 131 160 177 240 286 290 303 330 437 442 513 553 592 596 603 645 802 812 823 830 833 848 900 910 922 1004 1010 1055 1060 1116 1123 1143 1250 1360 1364 1422 1433 3126 3137 3144 3152 3164 3430", "structure_Å": "Ta1 0.00 0.00 1.27; C2 -1.62 -0.65 2.95; H3 -2.66 -0.74 2.65; C4 -0.99 0.55 3.42; H5 -1.49 1.51 3.52; C6 0.36 0.26 3.68; H7 1.11 0.97 4.02; C8 0.60 -1.11 3.35; H9 1.55 -1.64 3.41; C10 -0.63 -1.67 2.93; H11 -0.78 -2.70 2.59; C12 -1.62 1.23 0.74; O13 -2.69 1.80 1.30; N14 1.94 0.77 1.39; H15 2.15 1.94 0.52; H16 2.53 0.97 2.19; Ta(s) -1.44 0.16 -1.25; Ta(s) 0.52 2.77 -0.85; Ta(s) 0.58 -2.47 -0.91; N(s) 0.59 0.69 -0.82; Ta(s) 2.72 0.20 -0.45; N(s) -0.90 -1.48 0.02; Ta(s) -2.57 2.79 -0.50"}}, "run_times": ["a search for a fragment's poses with the learned potential PET-MAD (112 atoms): 1,338 s on 16 vCPUs (Intel Xeon).", "a search for a step's saddles with the learned potential PET-MAD (112 atoms): 1,252 s on 16 vCPUs (Intel Xeon).", "rev-vdW-DF2 search for a saddle and its ends in our DFT code, with the learned potential PET-MAD choosing the steps, 2 runs (112 atoms): 1,278 to 2,264 s each on 16 vCPUs (AMD EPYC).", "rev-vdW-DF2 relaxation of a slab in our DFT code (96 atoms): 72 s on 16 vCPUs (AMD EPYC).", "rev-vdW-DF2 single point on a slab in our DFT code, with a search for lower electronic states, 3 runs (96 to 112 atoms): 88 to 674 s each on 16 vCPUs (AMD EPYC, Intel Xeon).", "r²SCAN+rVV10 single point on a slab in our DFT code, with a search for lower electronic states, 2 runs (96 to 112 atoms): 280 to 1,001 s each on 16 vCPUs (AMD EPYC, Intel Xeon).", "optB88-vdW single point on a slab in our DFT code, with a search for lower electronic states, 2 runs (96 to 112 atoms): 127 to 197 s each on 16 vCPUs (Intel Xeon).", "RPBE single point on a slab in our DFT code, with a search for lower electronic states, 2 runs (96 to 112 atoms): 103 to 169 s each on 16 vCPUs (Intel Xeon).", "searches for saddles and their ends with a learned potential, and not DFT (112 atoms): 17 s on one shared H100.", "rev-vdW-DF2 force constants of an adsorbate by finite differences in our DFT code, 3 runs (112 atoms): 1,014 to 1,711 s each on 16 vCPUs (AMD EPYC, Intel Xeon)."]}